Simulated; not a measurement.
{"formula": "Nb3Te4", "space_group": "P6_3/m", "property": "vacancy", "of": {"defect": "Te vacancy", "site": ["Te", "2c", "1/3", "2/3", 0.25], "charge": 0}, "method": {"name": "r²SCAN+rVV10 supercell, relaxed in a fixed cell", "program": "dft", "known_error": "In 25 pure metals the vacancy's energy was 0.3 eV from the measured one on average and up to 1.1 eV off; no alloy or metallic compound was checked, and of magnetic compounds only two oxides, whose O vacancies were 0.3 and 0.9 eV too high."}, "notes": ["It is in a supercell of 56 atoms that repeats every 10.7 Å.", "In the compound the chemical potential of Te is at most its element's, and wherever it is lower, the vacancy costs less by as much.", "An element's sites are numbered in the order in which the structure lists them.", "The values leave out spin–orbit coupling."], "caution": "The crystal's structure or ground state is in some doubt; see the notes after the results.", "structure": {"cell": {"a": 10.732, "c": 3.65}, "sites": [["Nb", "6h", 0.4889, 0.1019, 0.25], ["Te", "2c", "1/3", "2/3", 0.25], ["Te", "6h", 0.3368, 0.2723, 0.25]], "relaxed_in": "r²SCAN+rVV10", "starting_structure": "a measured one from the Crystallography Open Database"}, "values": {"formation_energy_with_its_atom_put_in_its_element_eV": 3.03, "the_same_with_no_atom_moved_eV": 3.24, "element_as": "trigonal Te (space group P3_121)", "change_of_net_moment_muB": 0.0}, "ground_state": {"method": "r²SCAN+rVV10", "program": "dft", "energy_above_hull_meV_per_atom": 0, "magnetic_order": "none"}, "notes_on_the_results": {"notes": ["Of the sites that DFT relaxed, the cheapest is Te1.", "Relaxing moves the nearest atoms: 6 Nb by 0.04 Å outwards on average.", "A learned potential (PET-OMat) gave DFT its first guesses, and found no other low minimum by pushing the atoms around this vacancy. Also relaxed: Te2, 0.27 eV higher (its largest move is Te's 0.12 Å).", "The remaining notes are on the crystal's structure and ground state.", "Learned potentials relaxed some other structures of this formula and put them higher, and DFT didn't calculate them, so one may still be lower."]}, "run_times": {"this_property": ["The learned potential PET-OMat, relaxations of a supercell with a vacancy (55 atoms, 2 defect positions): 37 s on 16 vCPUs (AMD EPYC).", "r²SCAN+rVV10 relaxation in a fixed cell, 3 runs (18 k-points): from 4.8 min (55 atoms, 4 steps) to 10 min (55 atoms, 5 steps) on 16 vCPUs, summing to 23 min.", "r²SCAN+rVV10 single point, 8 runs: from 10 s (14 atoms, 576 k-points) to 15 min (55 atoms, 18 k-points, spin-polarised) on 16 vCPUs, summing to 43 min.", "r²SCAN+rVV10 single point (14 atoms, 72 k-points): 26 s on 4 vCPUs (Intel Xeon).", "Together these used 18 vCPU-hours.", "Its runs, timed or not, include those on the perfect crystal, but not any shared ones behind its element's energy."]}}